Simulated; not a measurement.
{"property": "core-level binding energies and their shifts (XPS)", "surface": "bare Cu(111)", "species": "MoOCl4 (tetrachlorooxomolybdenum), after a reaction on the surface. It is split into Cl3MoO (bonded to the surface's Cu) and Cl (bonded to the surface's Cu). Within the adsorbate 1 Mo–Cl bond opened.", "structure_from": "r²SCAN+rVV10 in our DFT code relaxed it, after a search with a learned potential. That search was for the whole adsorbate and met this product on the way, so other products may lie lower, and the barrier to it wasn't calculated. In that functional it lies at -3.05 eV from the clean slab and the free adsorbate.", "series": ["Core levels of the products of the adsorption of compounds of Mo on bare Cu(111), changing the ligands", "Core levels of the products of the adsorption of MoOCl4 on the close-packed faces of bare metals, changing the metal", "Core levels of the products of the adsorption of MoOCl4 on the metals, nitrides and oxides that meet in selective deposition, changing the surface"], "slab": "The slab was cut from the bulk crystal, with 4 atomic layers. The lowest 2 are held at the bulk's places. Here its cell has 64 Cu, Mo, O and 4 Cl in all, on 0.88 nm², which makes 1.14 of the added species per nm².", "definition": "A binding energy is the energy that takes one electron out of that atom's core shell, with the other electrons relaxed and the nuclei held, as in the main line of an X-ray photoelectron spectrum (XPS). It counts from the Fermi level. For a shift from a gas, the clean face's work function is added. A shift is this line less the other, so that a positive one is a higher binding energy. Its initial-state part is the change in the depth of the shell's Kohn–Sham level without a hole, and its final-state part is the rest, which is negative where the hole is better screened. Satellites, multiplets and vibrations are left out.", "method": "Plane-wave PAW DFT in VASP 6.6.1, in r²SCAN, RPBE and PBEsol, all on that one structure, with a cutoff of 450 eV, real-space projectors, Gaussian smearing of 0.15 eV, a shifted 4×4 mesh, and the Coulomb kernel cut off across the vacuum. The PAW files are Cu, Mo_sv, O and Cl_GW. Each energy is the difference of two self-consistent total energies, with and without the hole (ΔSCF). The hole is spherical and has no spin, and the rest of the core is frozen. The runs have no spin. The electron goes to the Fermi level. Our own classical correction, for a charge and its mirror image with the calculated dipole, takes out the repulsion of the hole's periodic images. Charges are Bader's, from critic2, and count the hole's own. They're only a rough guide to a shift, since a hole makes its atom's basin swell, and the border between two atoms of one element moves easily. So a species' gain of Bader electrons overstates what the hole draws from the slab, most of all where its atom is bonded to the surface. A bond here is a distance within about 0.4 Å of the sum of two covalent radii.", "scale": "The calculation gives only differences, so each functional is made to match one measured line of each element, which no shift depends on: Mo 3d5/2 at 227.9 eV from the Fermi level in molybdenum (as given by the X-Ray Data Booklet); Cl 2p3/2 at 207.39 eV in HCl gas (as given by Beach, 1985); O 1s at 539.9 eV in H2O gas (as given by Ozaki et al., 2016); Cu 2p3/2 at 932.7 eV from the Fermi level in copper (as given by the X-Ray Data Booklet).", "known_errors": "Our lab check was on faces of metals, clean and with atoms or small molecules. r²SCAN missed 19 measured shifts of the substrate's own top atoms by 0.07 eV on average, or 20% of their mean size (RPBE by 0.06 eV and PBEsol by 0.06 eV), and by 0.1 at most, and had the right sign in 15 of the 15 of 0.2 eV or more. It missed 34 binding energies by 0.20 eV on average, or 0.05% (RPBE by 0.26 eV and PBEsol by 0.27 eV), and by 0.7 at most. In a change of those from one species or surface to another it missed by 0.29 eV, or 23% of the changes' mean size. That met our own marks. It had no case like this one, with such a species on this sort of substrate, so these values' errors may be larger. A transition metal's own line in a compound is less sure: r²SCAN missed 6 measured shifts of Ti, Cr, Fe and Co between gases by 0.45 eV on average, or 18% (HSE06 by 0.30 eV). The scale of Mo is set in a metallic crystal, and carries over to other materials less well. On such scales r²SCAN's binding energies of gases were off from measurements by -0.1 to +0.1 eV for Sn, -1.2 to -0.3 eV for Ti, -1.1 to -0.3 eV for Cr, +0.3 to +0.4 eV for Fe and +0.2 to +0.9 eV for Co (at most 0.3%), and no other element was tested. A distance between such a line and another element's has that error too, and shifts between like compounds should be surer. On the molecules by which we chose the PAW files, r²SCAN's shifts differed on average from those of all-electron PySCF, whose whole core relaxes, by 0.17 eV for Mo (3%; 4 molecules; 0.04 eV in the final-state part alone), 0.09 eV for Cl (3%; 7 molecules; 0.03 eV in the final-state part alone), 0.03 eV for O (2%; 8 molecules; 0.05 eV in the final-state part alone) and 0.09 eV for Cu (16%; 3 molecules; 0.10 eV in the final-state part alone). In tests on Al, Cu or Ru, a line moved by 0.02 eV on average and 0.07 at most with the holes twice as far apart, at the same coverage (6 holes, in PBEsol); by 0.01 eV on average and 0.02 at most with a finer k-mesh (6 holes, in PBEsol); by 0.04 eV on average and 0.14 at most with a cutoff of 600 eV and exact projectors (6 holes, in r²SCAN). At the top of a tall species the holes' distance moved one by 0.11 eV. No thicker slab of a metal was tested. No shift of a surface species from a free molecule was checked against measurements, and such a one also has the error of the face's vacuum level. The lines are for this coverage, and include the field of the species in the other cells. In three PBEsol tests outside metals, a quarter of the coverage moved a line by 0.14 to 0.37 eV, or 14 to 27% of the species' change to the vacuum level. A line also depends on its structure: bonds 0.02 Å shorter moved one molecule's Hf 4f by 0.22 eV.", "substrate": {"about": "Its own lines are of a hole in a supercell of 64 atoms of the bulk crystal, at the slab's calculated lattice. The scales' crystals have lattices of their own, so even a pure metal's line can differ a little from the one that sets its scale.", "binding_energy_eV": {"Cu 2p3/2": {"r²SCAN": 932.8, "RPBE": 932.81, "PBEsol": 932.81}}, "clean_face's_work_function_eV": {"r²SCAN": 4.85, "RPBE": 4.61, "PBEsol": 4.92}, "work_function_with_the_species_in_r²SCAN_eV": 5.62}, "lines": [{"line": "Mo 3d5/2", "atom": "Mo1", "which_is": "Mo in Cl3MoO, bonded to O and 3 Cl, and to 3 Cu of the surface", "atoms_like_it_with_itself": 1, "bond_lengths_ang": {"O": [1.7], "Cl": [2.3, 2.4, 2.53], "surface Cu": [2.49, 2.92, 3.23]}, "height_over_the_clean_face's_outermost_heavy_atom_ang": 2.2, "binding_energy_eV": {"r²SCAN": 229.01, "RPBE": 228.92, "PBEsol": 228.93}, "shifts": [{"from": "free MoOCl4's Mo bonded to O and 4 Cl", "eV": {"r²SCAN": -6.22, "RPBE": -6.02, "PBEsol": -5.68}, "initial-state_part_in_r²SCAN_eV": -2.87, "final-state_part_in_r²SCAN_eV": -3.35}], "in_r²SCAN": {"bader_charge_without_and_with_the_hole_e": [1.73, 1.33], "species'_gain_of_bader_electrons_with_the_hole": 1.14, "correction_for_the_hole's_images_already_included_eV": 0.0}}, {"line": "Cl 2p3/2", "atom": "Cl2", "which_is": "Cl, bonded to 3 Cu of the surface", "atoms_like_it_with_itself": 1, "bond_lengths_ang": {"surface Cu": [2.31, 2.39, 2.4]}, "height_over_the_clean_face's_outermost_heavy_atom_ang": 1.9, "binding_energy_eV": {"r²SCAN": 198.2, "RPBE": 198.28, "PBEsol": 198.3}, "shifts": [{"from": "free MoOCl4's Cl bonded to Mo", "eV": {"r²SCAN": -2.73, "RPBE": -2.79, "PBEsol": -2.59}, "initial-state_part_in_r²SCAN_eV": -0.31, "final-state_part_in_r²SCAN_eV": -2.42}], "in_r²SCAN": {"bader_charge_without_and_with_the_hole_e": [-0.53, -0.02], "species'_gain_of_bader_electrons_with_the_hole": 0.6, "correction_for_the_hole's_images_already_included_eV": -0.01}}, {"line": "O 1s", "atom": "O3", "which_is": "O in Cl3MoO, bonded to Mo, and to Cu of the surface", "atoms_like_it_with_itself": 1, "bond_lengths_ang": {"Mo": [1.7], "surface Cu": [2.1]}, "height_over_the_clean_face's_outermost_heavy_atom_ang": 2.1, "binding_energy_eV": {"r²SCAN": 530.61, "RPBE": 530.65, "PBEsol": 530.82}, "shifts": [{"from": "free MoOCl4's O bonded to Mo", "eV": {"r²SCAN": -3.66, "RPBE": -3.66, "PBEsol": -3.37}, "initial-state_part_in_r²SCAN_eV": -1.11, "final-state_part_in_r²SCAN_eV": -2.55}], "in_r²SCAN": {"bader_charge_without_and_with_the_hole_e": [-0.83, -0.61], "species'_gain_of_bader_electrons_with_the_hole": 0.89, "correction_for_the_hole's_images_already_included_eV": 0.0}}, {"line": "Cl 2p3/2", "atom": "Cl4", "which_is": "Cl in Cl3MoO, bonded to Mo, and to 2 Cu of the surface", "atoms_like_it_with_itself": 1, "bond_lengths_ang": {"Mo": [2.53], "surface Cu": [2.38, 2.55]}, "height_over_the_clean_face's_outermost_heavy_atom_ang": 2.2, "binding_energy_eV": {"r²SCAN": 198.39, "RPBE": 198.48, "PBEsol": 198.52}, "shifts": [{"from": "free MoOCl4's Cl bonded to Mo", "eV": {"r²SCAN": -2.55, "RPBE": -2.6, "PBEsol": -2.37}, "initial-state_part_in_r²SCAN_eV": -0.17, "final-state_part_in_r²SCAN_eV": -2.38}], "in_r²SCAN": {"bader_charge_without_and_with_the_hole_e": [-0.55, -0.03], "species'_gain_of_bader_electrons_with_the_hole": 0.65, "correction_for_the_hole's_images_already_included_eV": -0.01}}, {"line": "Cl 2p3/2", "atom": "Cl5", "which_is": "Cl in Cl3MoO, bonded to Mo, and to Cu of the surface", "atoms_like_it_with_itself": 1, "bond_lengths_ang": {"Mo": [2.4], "surface Cu": [2.33]}, "height_over_the_clean_face's_outermost_heavy_atom_ang": 2.4, "binding_energy_eV": {"r²SCAN": 198.32, "RPBE": 198.42, "PBEsol": 198.46}, "shifts": [{"from": "free MoOCl4's Cl bonded to Mo", "eV": {"r²SCAN": -2.62, "RPBE": -2.65, "PBEsol": -2.43}, "initial-state_part_in_r²SCAN_eV": -0.25, "final-state_part_in_r²SCAN_eV": -2.37}], "in_r²SCAN": {"bader_charge_without_and_with_the_hole_e": [-0.52, -0.01], "species'_gain_of_bader_electrons_with_the_hole": 0.7, "correction_for_the_hole's_images_already_included_eV": -0.01}}, {"line": "Cl 2p3/2", "atom": "Cl6", "which_is": "Cl in Cl3MoO, bonded to Mo", "atoms_like_it_with_itself": 1, "bond_lengths_ang": {"Mo": [2.3]}, "height_over_the_clean_face's_outermost_heavy_atom_ang": 4.2, "doubt": "The hole draws much of an electron from the slab, although it lies over 4 Å above the surface. That state may be weak in a spectrum, whose main line would then lie higher.", "binding_energy_eV": {"r²SCAN": 197.63, "RPBE": 197.77, "PBEsol": 197.82}, "shifts": [{"from": "free MoOCl4's Cl bonded to Mo", "eV": {"r²SCAN": -3.3, "RPBE": -3.31, "PBEsol": -3.07}, "initial-state_part_in_r²SCAN_eV": -1.35, "final-state_part_in_r²SCAN_eV": -1.95}], "in_r²SCAN": {"bader_charge_without_and_with_the_hole_e": [-0.51, 0.03], "species'_gain_of_bader_electrons_with_the_hole": 0.85, "correction_for_the_hole's_images_already_included_eV": -0.11}}, {"line": "Cu 2p3/2", "atom": "Cu7", "which_is": "surface Cu bonded to 9 Cu, and to Cl and Mo of the species", "atoms_like_it_with_itself": 2, "bond_lengths_ang": {"Cu": "2.49 to 2.55", "species Cl": [2.38], "species Mo": [3.23]}, "height_over_the_clean_face's_outermost_heavy_atom_ang": 0.0, "binding_energy_eV": {"r²SCAN": 932.6, "RPBE": 932.6, "PBEsol": 932.61}, "shifts": [{"from": "the substrate's own line", "eV": {"r²SCAN": -0.2, "RPBE": -0.21, "PBEsol": -0.2}, "initial-state_part_in_r²SCAN_eV": -0.3, "final-state_part_in_r²SCAN_eV": 0.1}], "in_r²SCAN": {"bader_charge_without_and_with_the_hole_e": [0.14, 0.65], "range_of_the_like_atoms'_initial-state_shifts_from_this_one_eV": [0.0, 0.22], "correction_for_the_hole's_images_already_included_eV": 0.0}}, {"line": "Cu 2p3/2", "atom": "Cu8", "which_is": "surface Cu bonded to 9 Cu, and to Cl of the species", "atoms_like_it_with_itself": 4, "bond_lengths_ang": {"Cu": "2.50 to 2.57", "species Cl": [2.55]}, "height_over_the_clean_face's_outermost_heavy_atom_ang": 0.1, "binding_energy_eV": {"r²SCAN": 932.53, "RPBE": 932.53, "PBEsol": 932.53}, "shifts": [{"from": "the substrate's own line", "eV": {"r²SCAN": -0.27, "RPBE": -0.28, "PBEsol": -0.28}, "initial-state_part_in_r²SCAN_eV": -0.42, "final-state_part_in_r²SCAN_eV": 0.15}], "in_r²SCAN": {"bader_charge_without_and_with_the_hole_e": [0.11, 0.61], "range_of_the_like_atoms'_initial-state_shifts_from_this_one_eV": [-0.01, 0.17], "correction_for_the_hole's_images_already_included_eV": 0.0}}, {"line": "Cu 2p3/2", "atom": "Cu9", "which_is": "surface Cu bonded to 9 Cu, and to O of the species", "atoms_like_it_with_itself": 1, "bond_lengths_ang": {"Cu": "2.47 to 2.59", "species O": [2.1]}, "height_over_the_clean_face's_outermost_heavy_atom_ang": 0.0, "binding_energy_eV": {"r²SCAN": 932.65, "RPBE": 932.66, "PBEsol": 932.68}, "shifts": [{"from": "the substrate's own line", "eV": {"r²SCAN": -0.15, "RPBE": -0.15, "PBEsol": -0.13}, "initial-state_part_in_r²SCAN_eV": -0.12, "final-state_part_in_r²SCAN_eV": -0.03}], "in_r²SCAN": {"bader_charge_without_and_with_the_hole_e": [0.13, 0.63], "correction_for_the_hole's_images_already_included_eV": 0.0}}, {"line": "Cu 2p3/2", "atom": "Cu10", "which_is": "surface Cu bonded to 9 Cu, and to Mo of the species", "atoms_like_it_with_itself": 1, "bond_lengths_ang": {"Cu": "2.42 to 2.59", "species Mo": [2.49]}, "height_over_the_clean_face's_outermost_heavy_atom_ang": -0.1, "binding_energy_eV": {"r²SCAN": 932.91, "RPBE": 932.92, "PBEsol": 932.92}, "shifts": [{"from": "the substrate's own line", "eV": {"r²SCAN": 0.11, "RPBE": 0.11, "PBEsol": 0.11}, "initial-state_part_in_r²SCAN_eV": 0.26, "final-state_part_in_r²SCAN_eV": -0.15}], "in_r²SCAN": {"bader_charge_without_and_with_the_hole_e": [-0.17, 0.32], "correction_for_the_hole's_images_already_included_eV": 0.0}}], "agreement_of_the_functionals": {"shifts_whose_sign_they_agree_on": 10, "shifts_whose_sign_they_disagree_on": 0, "their_mean_span": "0.18 eV, or 8% of the shifts' mean size"}, "clean_face's_top_atoms'_binding_energies_in_r²SCAN_eV": ["Cu bonded to 9 Cu, 0.0 Å deep: 932.48", "Cu bonded to 12 Cu, 2.0 Å deep: 932.77"], "structure": {"about": "In Å, with z along the outward normal. The atoms with lines are numbered, and the rest of the species and the slab's nearest atoms follow.", "cell_ang": [[10.07, 0.0, 0.0], [-5.035, 8.721, 0.0], [0.0, 0.0, 21.0]], "atoms": ["Mo1 0.00 0.00 0.00", "Cl2 -2.93 2.38 -0.34", "O3 1.15 -1.24 -0.07", "Cl4 1.75 1.82 -0.04", "Cl5 -1.95 -1.38 0.21", "Cl6 -0.61 1.02 1.97", "Cu7 2.25 0.85 -2.16", "Cu8 0.98 3.03 -2.15", "Cu9 1.02 -1.38 -2.16", "Cu10 -0.30 0.84 -2.33", "Cu -4.12 3.05 -2.20", "Cu -1.55 -1.34 -2.08", "Cu -1.52 3.04 -2.16", "Cu -2.82 0.84 -2.17", "Cu -0.29 -0.66 -4.23", "Cu -1.55 1.57 -4.26", "Cu 0.99 1.56 -4.26", "Cu 2.26 -3.52 -2.27", "Cu 4.74 0.82 -2.27", "Cu -0.28 3.72 -4.20", "Cu 2.22 5.20 -2.25", "Cu 2.23 -0.60 -4.22", "Cu 3.49 3.05 -2.26", "Cu -0.29 -3.52 -2.26", "Cu -0.27 5.21 -2.22", "Cu 3.53 -1.36 -2.24", "Cu 0.99 -2.79 -4.25", "Cu 3.48 1.56 -4.25", "Cu 2.22 3.73 -4.25", "Cu 5.99 -1.35 -2.24", "Cu 7.29 -0.60 -4.20", "Cu 3.50 -2.80 -4.26", "Cu 0.99 5.92 -4.27", "Cu -1.55 -2.79 -4.24"]}, "run_times": ["the ground state of a slab in VASP, in PBEsol and then RPBE and then r²SCAN (70 atoms): 2,904 s on 16 vCPUs (AMD EPYC).", "a core hole of a slab in VASP, in PBEsol and then RPBE and then r²SCAN, 10 runs (70 atoms): 1,711 to 3,022 s each on 16 vCPUs (AMD EPYC, Intel Xeon)."]}